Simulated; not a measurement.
{"formula": "CdTcO4Cl", "space_group": "C2/m", "property": "orbital make-up of the electronic states", "method": {"name": "r²SCAN, with Löwdin's projections of the states", "program": "our DFT code", "known_error": "In our tests on 61 crystals, our DFT code and VASP agreed within 0.05 eV on a centre and 1 point on a share nine times in ten, but another choice of orbitals often changes a share by 10 to 60% of itself, and typically moves a centre by 0.1 eV, or by 0.3 for an early metal's d and 0.7 for a metal's p."}, "notes": ["Our DFT code projects the states on free atoms' orbitals, made orthogonal by Löwdin's method, and our own script averages over energy, so counts and shares are approximate.", "A shell's centre is the mean energy of the middle 80% of its filled states, over all its element's atoms, and its marks are the means around their 10% and 90% points. Its count includes its share of the bonds, so a formally empty shell has one too.", "What a shell has below the lowest energy that is counted, as in the 2s bands of N, O and F, is left out, so its count can be short.", "In our tests against measurement (in arXiv:1505.05245 and arXiv:2007.11150), r²SCAN put the d states of Zn and Cd 1.6 to 3.2 eV too high.", "Energies are from the valence-band top, and states are counted down to −12 eV, or −17 for Cd 4d. A shell may have gaps between its marks, so its centre is a mean and needn't be a level. Weight in a distant band can pull a mark far out, and the centre too.", "The shares of the highest filled and the lowest empty state are means over any states that are degenerate with them. Those within 0.3 eV can differ, since a flatter band nearby can outweigh that state.", "The rest of the states lies in shells that aren't named, such as most elements' outer s, or in no orbital, as between the atoms. Most metals' empty p shells aren't projected on, so their neighbours' counts and shares take in part of that weight.", "The remaining notes are on the crystal's structure and ground state.", "The gap in r²SCAN is typically 20 to 30% too narrow, by our tests."], "values": {"filled_shells": {"Cd 4d": {"electrons_per_atom": 9.9, "centre_eV": -6.36, "lower_mark_eV": -6.9, "upper_mark_eV": -4.6}, "Tc 4d": {"electrons_per_atom": 4.2, "centre_eV": -5.13, "lower_mark_eV": -6.3, "upper_mark_eV": -4.5}, "O 2p": {"electrons_per_atom": 4.7, "centre_eV": -2.85, "lower_mark_eV": -5.7, "upper_mark_eV": -1.3}, "Cl 3p": {"electrons_per_atom": 5.6, "centre_eV": -0.84, "lower_mark_eV": -2.8, "upper_mark_eV": -0.1}}, "shares_within_0.3_eV_of_the_valence_band_top_percent": {"Cl 3p": 90, "O 2p": 5, "Cd 4d": 3, "the rest": 1}, "shares_within_0.3_eV_of_the_conduction_band_bottom_percent": {"Tc 4d": 48, "O 2p": 46, "Cl 3p": 1, "the rest": 5}, "shares_of_the_highest_filled_state_percent": {"Cl 3p": 98, "O 2p": 1, "Cd 4d": 1}, "shares_of_the_lowest_empty_state_percent": {"Tc 4d": 48, "O 2p": 42, "Cl 3p": 1, "the rest": 8}}, "structure": {"cell": {"a": 9.101, "b": 7.322, "c": 9.795, "beta": 119.74}, "sites": [["Cd", "4i", 0.1589, 0, 0.2004], ["Tc", "4i", 0.353, 0, 0.6558], ["O", "4i", 0.2035, 0, 0.4597], ["O", "4i", 0.4499, 0, 0.3264], ["O", "8j", 0.1725, 0.3101, 0.2567], ["Cl", "4i", 0.1597, 0, 0.9422]], "relaxed_in": "r²SCAN", "starting_structure": "a calculated one from the Alexandria database"}, "ground_state": {"method": "r²SCAN", "program": "our DFT code", "energy_above_hull_meV_per_atom": 10, "magnetic_order": "none"}, "run_times": {"this_property": ["Our DFT code, r²SCAN single point with density of states (14 atoms, 5×5×5 k-mesh, 11×11×11 k-mesh for the density of states): 61 s on 16 vCPUs (Intel Xeon)."]}}